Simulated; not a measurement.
{"formula": "TiS3", "space_group": "P2_1/m", "property": "relaxed structure and ground state", "method": {"name": "r²SCAN-L", "program": "VASP 6.6.1", "in_general": "The crystal is relaxed with density functional theory in VASP, a plane-wave PAW code, using r²SCAN-L, a meta-GGA functional that takes the density's Laplacian in place of the orbitals' kinetic energy, with spin. DFT starts from a learned potential's guess (PET-MAD or PET-OMat) where that lies near the starting structure, and from the starting structure too where the guess goes far. A few collinear magnetic orders are tried wherever a moment survives, and the relaxation keeps the starting symmetry unless such an order lowers it. All this is at 0 K, for perfectly ordered crystals, without zero-point energy, spin–orbit coupling, a Hubbard U or long-range dispersion forces. VASP gives the energies, forces and stresses, and our own optimiser moves the atoms and the cell, with the stress corrected for the finite cutoff. With moments it converges badly in VASP at these settings. In our tests on 16 small magnets a tenth of its runs failed, and only four crystals had a result after four or more hours on 16 CPUs. Four elements that it doesn't take here converged in it to energies that seem too low by over 0.1 eV per atom, and a compound could do the same.", "caveats": ["In our tests this functional took one or more elements, which it isn't run on, to energies that seem too low by over 0.1 eV per atom. A compound could do the same."]}, "values": {"volume_Å3_per_atom": 19.2, "density_g_per_cm3": 3.11, "formation_energy_eV_per_atom": -1.108, "band_gap_eV": 0.46, "least_direct_gap_eV": 0.46, "magnetic_order": "none"}, "structure": {"cell": {"a": 5.039, "b": 3.413, "c": 9.012, "beta": 97.53}, "sites": [["Ti", "2e", 0.2152, 0.25, 0.3511], ["S", "2e", 0.0271, 0.25, 0.8165], ["S", "2e", 0.623, 0.25, 0.8176], ["S", "2e", 0.7383, 0.25, 0.4511]], "relaxed_in": "r²SCAN-L", "starting_structure": "a measured one from the Crystallography Open Database", "before_relaxation": {"space_group": "P2_1/m", "cell": {"a": 4.948, "b": 3.379, "c": 8.748, "beta": 97.62}, "sites": [["Ti", "2e", 0.2128, 0.25, 0.349], ["S", "2e", 0.0386, 0.25, 0.8236], ["S", "2e", 0.6117, 0.25, 0.827], ["S", "2e", 0.7399, 0.25, 0.4486]]}}, "measured": ["Measured at 293 K: a = 4.948 Å, b = 3.379 Å, c = 8.748 Å and β = 97.62° (Lipatov et al., Nanoscale, 2015; COD 1520546). The relaxed volume is 6.0% larger. In the measured cell, the relaxed fractional coordinates put every atom within 0.11 Å of its measured place. One S atom's nearest S in the measured crystal lies at 2.12 Å, and in the relaxed one those two lie 2.04 Å apart. Either the calculation or the measurement may be at fault, since published coordinates are often much less sure than the cell."], "notes_on_the_results": {"notes": ["Relaxed TiS₃: space group P2_1/m, 8 atoms in the primitive cell, 19.20 Å³ per atom, 3.11 g/cm³", "Neighbours: Ti has 8 S (2 at 2.46, 4 at 2.49 and 2 at 2.67 Å). S1 has 1 S at 2.04 Å and 2 Ti at 2.49 Å. S2 has 1 S at 2.04 Å and 2 Ti at 2.49 Å. S3 has 4 Ti (2 at 2.46 and 2 at 2.67 Å). The shortest Ti–Ti distance is 3.41 Å.", "The strongest bonds, judged by their lengths, form layers, and the shortest contact between those is S–S at 3.76 Å.", "Formation energy: −1.108 eV per atom, from hcp Ti (space group P6_3/mmc) and orthorhombic S₈ (space group Fddd).", "Magnetism: no moments. No lower state came from starting with parallel or opposed spins.", "Band gap (r²SCAN-L): 0.46 eV, direct, at the zone-boundary point k = (0, 0, 0.5). The valence bands are as high at Γ, to within 0.01 eV. Here k is in the reciprocal axes of the conventional cell."]}, "run_times": {"this_calculation": ["VASP, r²SCAN-L single point, 4 runs (8 atoms): from 70 s (60 k-points, light settings) to 2.5 min (144 k-points) on 4 vCPUs (AMD EPYC), summing to 6.7 min.", "The learned potential PET-OMat, finite-difference Hessian to precondition DFT's relaxation, 2 runs (8 atoms): 11 to 13 s each on 4 vCPUs (AMD EPYC).", "VASP, r²SCAN-L relaxation, 2 runs (8 atoms): 3.1 min (140 k-points, 3 steps) and 4.8 min (72 k-points, 5 steps) on 16 vCPUs (AMD EPYC).", "VASP, r²SCAN-L single point with band energies (8 atoms, 140 k-points, bands at 276 k-points): 5.7 min on 16 vCPUs (AMD EPYC).", "Together these used 4.1 vCPU-hours."]}}